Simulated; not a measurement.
{"material": "amorphous Si₉₅Al₅ oxynitride with 52% N", "nominal_atomic_percent": {"Al": 1.95, "N": 31.75, "O": 29.3, "Si": 37.0}, "how_its_cells_were_made": "The learned potential PET-MAD-S 1.6 cooled 6 melts of about 100 atoms (starting temperature 3600 to 4400 K) at 80 to 96 K/ps, with its pressure corrected to DFT's, to 45% of their starting temperature, and then to 300 K in a few ps. VASP, in r²SCAN+rVV10 without spin, then relaxed each glass's atoms and volume at 0 K. Springs kept the hot anions from pairing. So fast a quench leaves more disorder than a real glass has, and the composition may really crystallise or unmix.", "cell": "Number 5 of 6. One cell's values scatter about the glass's.", "atoms_in_the_cell": {"Al": 2, "N": 32, "O": 29, "Si": 37}, "structure": {"method": "A learned potential's quench, last relaxed in r²SCAN+rVV10 by our DFT code.", "cubic_cell_side_angstrom": 10.51, "positions_angstrom": {"Al": [[3.91, 3.24, 8.53], [7.37, 3.91, 0.11]], "N": [[0.03, 7.21, 3.79], [6.09, 6.48, 6.88], [3.26, 1.78, 5.56], [0.3, 1.8, 6.13], [9.1, 4.45, 0.72], [1.55, 4.23, 1.19], [4.02, 10.05, 9.66], [8.63, 2.79, 4.48], [7.1, 2.36, 9.57], [8.69, 0.5, 5.51], [6.63, 7.46, 9.36], [1.34, 10.4, 10.24], [2.96, 4.84, 9.35], [2.82, 6.27, 3.0], [4.32, 6.75, 0.36], [1.88, 7.3, 0.3], [6.14, 1.4, 5.56], [6.81, 5.78, 1.05], [0.57, 9.23, 1.95], [8.77, 9.28, 3.27], [7.26, 0.97, 3.0], [6.72, 10.26, 9.19], [8.34, 2.97, 7.13], [5.45, 5.62, 3.3], [3.27, 9.03, 1.58], [3.15, 2.3, 9.95], [6.89, 4.75, 8.93], [6.49, 3.25, 1.64], [9.37, 0.87, 8.7], [10.21, 1.03, 3.11], [5.26, 3.48, 7.26], [8.81, 0.42, 0.63]], "O": [[4.19, 4.25, 1.22], [2.72, 3.54, 3.56], [3.04, 7.3, 8.27], [8.54, 5.53, 3.19], [9.41, 5.17, 5.57], [0.52, 4.65, 3.61], [2.29, 3.24, 7.49], [0.2, 2.19, 0.26], [0.32, 4.13, 9.23], [9.22, 7.2, 1.4], [1.23, 9.69, 4.47], [8.16, 8.75, 7.55], [0.51, 8.01, 8.06], [9.08, 8.55, 9.67], [5.9, 8.66, 1.03], [4.75, 2.02, 3.29], [2.35, 0.96, 3.01], [5.22, 9.12, 7.18], [4.59, 7.66, 4.94], [5.26, 0.66, 1.21], [9.76, 8.57, 5.77], [8.79, 6.39, 8.03], [2.11, 0.76, 7.9], [6.82, 4.43, 5.47], [1.83, 7.67, 5.86], [4.08, 5.22, 5.51], [7.01, 8.64, 5.26], [1.28, 5.62, 7.28], [4.69, 1.16, 7.8]], "Si": [[0.07, 3.8, 0.34], [8.7, 0.3, 2.37], [2.69, 0.68, 9.47], [9.85, 8.17, 2.53], [4.86, 1.91, 6.32], [7.42, 1.49, 4.63], [3.26, 2.05, 3.83], [9.43, 7.88, 8.18], [1.57, 4.48, 8.34], [1.05, 10.49, 3.06], [5.73, 8.0, 6.07], [8.34, 3.93, 5.67], [5.51, 4.98, 6.24], [9.87, 5.66, 4.09], [9.3, 1.5, 7.12], [1.71, 9.0, 0.69], [4.23, 6.22, 4.15], [1.71, 7.18, 7.36], [1.93, 4.73, 2.81], [6.98, 3.28, 8.16], [8.46, 5.76, 1.59], [5.94, 1.76, 2.21], [2.96, 3.75, 0.34], [8.47, 9.3, 5.02], [5.97, 7.14, 0.38], [7.86, 0.91, 9.72], [5.18, 10.21, 8.4], [10.3, 0.73, 10.21], [4.65, 9.73, 0.8], [5.65, 4.69, 1.99], [3.17, 7.26, 1.59], [1.93, 1.79, 6.66], [7.14, 6.24, 8.26], [7.56, 8.83, 9.09], [9.88, 1.64, 4.65], [3.07, 6.59, 9.75], [0.64, 8.27, 4.96]]}}, "density": {"method": "The volume that VASP's r²SCAN+rVV10 gave after the learned potential's quench.", "known_error": "It was 4% from the measured density (root mean square) in 45 oxide glasses and dense films.", "g_per_cm3": 2.87}, "thermal_conductivity": {"method": "Calculated by the harmonic theory of Allen and Feldman, in r²SCAN+rVV10 without spin, by our plane-wave PAW DFT code. That relaxed the cell's atoms again at its volume, to 0.003 eV/Å, and found its force constants by perturbation theory, at 500 eV and Γ. They were interpolated to 4×4×4 wavevectors, with the long-ranged forces of the Born charges. A mode's diffusivity sums its couplings to the others by the heat flux, and we gave that sum's delta function a Gaussian's standard deviation of 1.7 meV, which is four spacings of the lower half of the modes. The modes have Bose–Einstein statistics, and the structure is frozen at every temperature. Anharmonicity, the long free paths of sound waves, any electrons' heat and a film's interfaces are left out.", "known_error": "It usually reads low, and it failed its check on films. For about 55 bulk oxide glasses at room temperature, it gave a median 0.8 of the measured value, and 0.65 to 1.1 for eight in ten. About a quarter of those were measured as diffusivities, which we multiplied by our own heat capacities. For 19 oxide and nitride films the median was 0.8 too, but that range was 0.5 to 1.6, and it predicted the changes between one laboratory's films no better than assuming none. In–Zn and In–Ga–Zn oxides read 0.45 to 0.75, and no oxide of Hf or Zr could be checked. Other temperatures are nearly unchecked, and the cold values can be much lower still, as Si₃N₄'s was at 100 K.", "at_300_k_w_per_m_k": 1.15, "along_x_y_and_z_at_300_k_w_per_m_k": [1.17, 1.17, 1.11], "by_temperature_w_per_m_k": {"100 K": 0.433, "150 K": 0.688, "200 K": 0.885, "250 K": 1.03, "300 K": 1.15, "400 K": 1.31, "500 K": 1.4, "600 K": 1.46}}, "dielectric_response": {"method": "Perturbation theory in r²SCAN+rVV10 by our DFT code, on a shifted 2×2×2 mesh, with the ions' part from the harmonic modes at Γ. One soft mode can dominate that part in a cell.", "known_error": "These weren't themselves checked against measurements. In 356 oxide cells both constants were a median 2% above those of a method in VASP, whose static constant erred by about 25% against measured oxides. That one was 1.6 to 1.8 times too high for five of nine films with much La or Zr, and only 0.4 to 0.6 of the four highest measured constants, those of Nb₂O₅, SrTa₂O₆, LaLuO₃ and a bismuth borate.", "electronic_dielectric_constant": 3.27, "static_dielectric_constant": 6.74, "mean_born_charges_e": {"Al": 2.74, "N": -2.25, "O": -1.85, "Si": 3.25}}, "run_times": ["r²SCAN+rVV10 relaxation, perturbation theory with a field and Allen–Feldman sums in our DFT code (100 atoms): 279 s on 16 vCPUs (AMD EPYC)."]}